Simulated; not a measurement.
{"formula": "C14H14B2N2NiO8S4", "space_group": "P-1", "property": "orbital make-up of the electronic states", "method": {"name": "r²SCAN+rVV10, with Löwdin's projections of the states", "program": "our DFT code", "known_error": "In our tests on 61 crystals, our DFT code and VASP agreed within 0.05 eV on a centre and 1 point on a share nine times in ten, but another choice of orbitals often changes a share by 10 to 60% of itself, and typically moves a centre by 0.1 eV, or by 0.3 for an early metal's d and 0.7 for a metal's p."}, "notes": ["Our DFT code projects the states on free atoms' orbitals, made orthogonal by Löwdin's method, and our own script averages over energy, so counts and shares are approximate.", "A shell's centre is the mean energy of the middle 80% of its filled states, over all its element's atoms, and its marks are the means around their 10% and 90% points. Its count includes its share of the bonds, so a formally empty shell has one too.", "Energies are from the valence-band top, and states are counted down to −12 eV. A shell may have gaps between its marks, so its centre is a mean and needn't be a level. Weight in a distant band can pull a mark far out, and the centre too.", "The shares of the highest filled and the lowest empty state are means over any states that are degenerate with them. Those within 0.3 eV can differ, since a flatter band nearby can outweigh that state.", "The rest of the states lies in shells that aren't named, such as most elements' outer s, or in no orbital, as between the atoms. Most metals' empty p shells aren't projected on, so their neighbours' counts and shares take in part of that weight."], "caution": "Some of these results are doubtful; see the notes after them.", "values": {"filled_shells": {"N 2p": {"electrons_per_atom": 2.9, "centre_eV": -7.6, "lower_mark_eV": -11.1, "upper_mark_eV": -4.1}, "H 1s": {"electrons_per_atom": 0.5, "centre_eV": -7.81, "lower_mark_eV": -10.6, "upper_mark_eV": -4.9}, "Ni 3d": {"electrons_per_atom": 8.7, "centre_eV": -1.56, "lower_mark_eV": -3.8, "upper_mark_eV": -0.2}, "B 2p": {"electrons_per_atom": 1.3, "centre_eV": -6.31, "lower_mark_eV": -9.7, "upper_mark_eV": -4.5}, "C 2p": {"electrons_per_atom": 2.4, "centre_eV": -6.31, "lower_mark_eV": -9.6, "upper_mark_eV": -3.2}, "O 2p": {"electrons_per_atom": 4.7, "centre_eV": -5.39, "lower_mark_eV": -9.4, "upper_mark_eV": -2.6}, "S 3p": {"electrons_per_atom": 4.2, "centre_eV": -3.52, "lower_mark_eV": -7.5, "upper_mark_eV": -1.6}}, "shares_within_0.3_eV_of_the_valence_band_top_percent": {"Ni 3d": 68, "S 3p": 18, "O 2p": 6, "C 2p": 4, "the rest": 4}, "shares_within_0.3_eV_of_the_conduction_band_bottom_percent": {"C 2p": 43, "O 2p": 29, "S 3p": 18, "Ni 3d": 2, "N 2p": 1, "the rest": 6}, "shares_of_the_highest_filled_state_percent": {"Ni 3d": 72, "S 3p": 16, "O 2p": 5, "C 2p": 3, "the rest": 4}, "shares_of_the_lowest_empty_state_percent": {"C 2p": 42, "O 2p": 27, "S 3p": 25, "N 2p": 1, "the rest": 5}}, "structure": {"cell": {"a": 3.745, "b": 9.997, "c": 13.214, "alpha": 101.02, "beta": 96.79, "gamma": 96.03}, "sites": [["N", "2i", 0.0308, 0.4158, 0.7451], ["H", "2i", 0.1228, 0.8872, 0.674], ["H", "2i", 0.1567, 0.6473, 0.1283], ["H", "2i", 0.151, 0.5076, 0.7942], ["H", "2i", 0.2142, 0.4747, 0.6172], ["H", "2i", 0.2657, 0.3291, 0.3625], ["H", "2i", 0.37, 0.9307, 0.4241], ["H", "2i", 0.43, 0.879, 0.236], ["Ni", "1a", 0, 0, 0], ["B", "2i", 0.0146, 0.7567, 0.5394], ["C", "2i", 0.0754, 0.7324, 0.4216], ["C", "2i", 0.0675, 0.3922, 0.6438], ["C", "2i", 0.144, 0.6775, 0.2109], ["C", "2i", 0.2563, 0.831, 0.3769], ["C", "2i", 0.292, 0.8036, 0.2717], ["C", "2i", 0.358, 0.2546, 0.1716], ["C", "2i", 0.494, 0.2836, 0.073], ["O", "2i", 0.1764, 0.8774, 0.6029], ["O", "2i", 0.2024, 0.3436, 0.4337], ["O", "2i", 0.2906, 0.6122, 0.9211], ["O", "2i", 0.4485, 0.3422, 0.2529], ["S", "2i", 0.0915, 0.1013, 0.1628], ["S", "2i", 0.3436, 0.1647, 0.9603]], "relaxed_in": "r²SCAN+rVV10", "starting_structure": "a measured one from the Crystallography Open Database"}, "ground_state": {"method": "r²SCAN+rVV10", "program": "our DFT code", "energy_above_hull_meV_per_atom": 224, "magnetic_order": "none"}, "notes_on_the_results": {"notes": ["What a shell has below the lowest energy that is counted, as in the 2s bands of N, O and F, is left out, so its count can be short. That limit may run through a band here, so the marks and centres of N 2p and H 1s may depend on it.", "The remaining notes are on the crystal's structure and ground state.", "Its volume ends 6% smaller than in the measured structure from which it began. The calculation leaves out thermal and zero-point expansion.", "In our tests on crystals of molecules, so narrow a gap in r²SCAN+rVV10 was typically 40 to 50% narrower than HSE06's."]}, "run_times": {"this_property": ["Our DFT code, r²SCAN+rVV10 single point with density of states (45 atoms, 72 k-points, 450-point k-mesh for the density of states): 1.8 min on 16 vCPUs (AMD EPYC)."]}}